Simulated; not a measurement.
{"material": "amorphous SiO₂/largely crystalline HfO₂ with an oxide layer of 50% Sm and 50% Ti", "family": "dipole layers between amorphous silica and largely crystalline hafnia", "design": {"dopant": "Ti", "codopant": "Sm", "share": 50}, "added_cations_1e14_per_cm2": {"Sm": 3.63, "Ti": 3.63}, "method": "Learned potentials made this structure. NEP89 quenched the two films, and PET-MAD relaxed them, and then, with every mass set to 25 u, melted the middle of the stack at 5000 K, held it at 3200 K for 4.5 ps, cooled it to 1400 K in 9 ps and then to 100 K, and relaxed it. r²SCAN in our DFT code at 500 eV (PAW, Γ point, dipole correction) then relaxed it for up to 12 steps, towards 0.12 eV/Å. Atoms tagged 0 stayed where the potentials put them, and those tagged 2 moved as one body. The undoped stacks' and crystalline oxides' values were calculated beforehand in our DFT code, with the same PAW files. A threshold shift is the vacuum step of a blank, which is the same stack with a layer of HfO₂, less this stack's. The learned potential is poor for open 4f shells, so it melted Y in place of Sm, and only the DFT relaxation tells the two apart. There Sm is trivalent, with its 4f electrons held in the core, so their levels are left out of the gap.", "check_against_measurements": "This method missed its check: for six elements, differences between mean shifts were 0.32 V off, where 0.25 was allowed and predicting no change gives 0.44. That supports a large change's direction, and not its size. The other quantities are unchecked. No measured shift was compared for Sm. Measured with Ti alone, in other stacks: about +0.25 V for 1 nm of its oxide (Maeng et al., Applied Physics Letters 96, 082905, 2010).", "limits": "There is no silicon channel, gate metal or fixed charge, and the layer was put at the interface by hand. The potentials have no explicit long-range electrostatics. PET-MAD's energies favour large dipoles more than r²SCAN's do, so it probably exaggerates differences between layers. The slab's free faces can set its gap. The melt's height is fixed by an assumed volume for each oxide, which the added thickness mostly repeats.", "note": "This is one small glass. Its step scatters from glass to glass by 0.6 to 1.2 V, depending on the layer, so only the mean of many is a prediction. A state's shares are as our DFT code divides it among the atoms, and another division would give other shares.", "caution": "Some of these results are doubtful; see the notes after them.", "zero_of_the_shifts": "The blank only adds HfO₂ to HfO₂, which should shift nothing, yet its vacuum step lies 0.26 ± 0.05 V from that of the stack with no layer, for an unknown cause. So the zero of these shifts is unsure by about that much, and those from the blank were mostly more negative than the measured ones. This layer's mean shift is negative from the blank and positive from the stack with no layer, so the calculation doesn't show which way it moves a threshold.", "threshold_shift_of_all_cells_V": {"mean": -0.202, "standard_error": 0.065, "cells": 126, "mean_from_the_stack_with_no_layer": 0.062}, "r2SCAN": {"vacuum_step_hafnia_less_silica_eV": -1.463, "slab_gap_eV": 3.084, "highest_filled_state_shares": {"Si": 0.03, "O": 0.96, "Hf": 0.0, "Sm": 0.01, "Ti": 0.0}, "lowest_empty_state_shares": {"Si": 0.0, "O": 0.2, "Hf": 0.04, "Sm": 0.0, "Ti": 0.76}, "threshold_shift_V": -0.332, "largest_force_left_eV_per_angstrom": 0.3, "dopants": {"Sm": {"effective_coordination_number": 4.76, "oxygen_bond_angstrom": 2.286, "share_of_its_oxygens_on_Si": 0.41, "share_of_its_oxygens_on_Hf": 0.53}, "Ti": {"effective_coordination_number": 4.38, "oxygen_bond_angstrom": 1.864, "share_of_its_oxygens_on_Si": 0.24, "share_of_its_oxygens_on_Hf": 0.59}}, "Si_O_Si_bridges": 42, "oxygens_on_one_Si": 12, "O_O_bonds": 0}, "structure_from_the_learned_potentials": {"cell_angstrom": [10.5, 10.5, 29.0], "elements": "Si O O Si O O Si O O O O O O O O O O O Si Si O Si O O O O Si Si O O Si O O Si Si O Si O Si Si O O O O Si Si O O O O O O O Si Si O O O Si Si Si O O Si O O O Si O O O Si O O O O Hf O O O O Hf O O O O Hf O O O O O O Hf O Hf O O Hf O O O O Hf Hf Hf Hf Hf O Hf Hf Hf Hf O Hf Hf Hf O Hf O O O O Hf O Hf O O O O O O O O O O Hf O O Hf O Hf O O O Sm O Ti Ti Ti O O O O O O Sm O O O O O O Sm Ti Sm", "tags": "0010011010001101100100001001101110110010011110000110110111001001011101011112112111121122221212222122122211212111212211221112211122121222112221121111111111111111111111", "positions_angstrom": [[9.808, 4.388, 6.061], [6.827, 3.411, 7.855], [9.042, 6.931, 12.335], [0.954, 9.727, 6.509], [6.502, 7.398, 5.513], [4.898, 6.789, 9.956], [2.896, 4.455, 9.219], [2.878, 5.903, 8.417], [8.414, 7.41, 9.896], [0.759, 0.532, 5.523], [5.803, 4.938, 6.065], [9.678, 7.114, 7.517], [7.704, 5.691, 15.094], [4.09, 9.294, 13.714], [9.866, 4.404, 7.676], [3.296, 8.544, 9.199], [8.245, 1.424, 11.926], [4.779, 7.23, 7.35], [6.358, 0.833, 6.497], [7.917, 0.298, 13.042], [8.28, 4.0, 5.667], [10.03, 7.358, 5.954], [0.396, 3.266, 5.569], [7.738, 0.859, 7.396], [6.318, 4.468, 10.317], [0.888, 8.255, 5.828], [6.811, 3.658, 6.259], [9.641, 6.782, 10.793], [4.567, 10.067, 11.205], [4.859, 0.7, 7.213], [10.262, 4.059, 9.207], [2.646, 6.964, 12.062], [6.937, 3.546, 13.821], [3.263, 0.778, 7.647], [5.92, 3.396, 9.2], [3.072, 4.666, 10.813], [3.914, 7.117, 8.693], [10.159, 9.804, 7.531], [4.829, 10.43, 12.794], [6.037, 6.415, 6.708], [4.265, 3.652, 8.674], [1.832, 4.636, 13.153], [2.801, 3.114, 15.35], [1.394, 3.777, 9.121], [2.961, 5.374, 12.254], [0.844, 1.93, 6.374], [7.196, 6.24, 7.867], [6.655, 10.052, 5.516], [10.175, 5.834, 5.387], [2.101, 9.531, 11.297], [10.003, 5.336, 10.216], [2.39, 1.992, 6.937], [0.466, 7.674, 10.714], [3.308, 9.818, 10.216], [7.415, 8.677, 5.91], [6.44, 10.191, 12.919], [9.251, 2.985, 9.92], [3.167, 0.662, 9.281], [9.21, 0.554, 8.043], [8.287, 7.394, 8.285], [8.195, 1.797, 10.347], [6.299, 2.237, 5.652], [8.869, 8.301, 5.266], [1.54, 8.125, 11.846], [10.222, 1.77, 7.573], [8.745, 3.367, 15.996], [6.626, 2.034, 9.898], [7.461, 4.102, 15.235], [7.6, 8.695, 7.552], [8.883, 0.491, 9.613], [2.43, 9.941, 7.177], [9.554, 8.147, 13.398], [8.085, 3.938, 18.442], [2.761, 8.007, 19.792], [4.652, 8.355, 18.153], [6.333, 9.104, 23.723], [6.06, 4.339, 18.212], [4.345, 5.561, 18.096], [2.835, 9.107, 23.725], [9.805, 5.622, 19.95], [2.898, 7.236, 15.496], [8.199, 2.073, 19.567], [6.845, 6.321, 17.816], [4.58, 6.702, 21.721], [9.312, 6.445, 17.477], [1.004, 8.451, 17.923], [4.578, 2.704, 23.297], [9.831, 6.666, 23.682], [1.081, 9.426, 21.912], [2.831, 3.852, 23.734], [3.061, 9.864, 16.332], [6.329, 1.411, 23.668], [4.444, 1.412, 13.287], [2.832, 0.041, 22.191], [1.074, 1.456, 21.712], [6.333, 0.042, 22.195], [4.577, 1.451, 21.711], [8.11, 0.895, 14.55], [9.833, 0.046, 22.198], [9.833, 9.109, 23.729], [7.85, 8.974, 17.782], [4.582, 9.424, 21.906], [8.082, 1.455, 21.715], [4.583, 7.958, 23.301], [1.085, 1.806, 19.659], [8.084, 6.815, 19.45], [1.079, 2.704, 23.302], [2.799, 4.295, 18.524], [6.326, 3.852, 23.724], [0.919, 7.062, 19.608], [7.598, 7.284, 16.227], [9.971, 4.485, 17.9], [8.084, 7.958, 23.302], [6.278, 5.528, 20.077], [6.33, 5.292, 22.201], [2.83, 5.293, 22.207], [4.592, 6.882, 19.605], [8.599, 1.162, 17.759], [1.082, 7.96, 23.307], [9.83, 1.413, 23.672], [2.835, 5.52, 20.139], [9.99, 3.022, 19.663], [9.808, 0.421, 19.98], [9.832, 5.296, 22.208], [8.085, 6.704, 21.72], [9.809, 9.821, 18.251], [5.889, 8.125, 15.649], [6.494, 0.276, 19.982], [8.082, 4.178, 21.914], [8.086, 9.427, 21.909], [1.28, 0.437, 18.2], [2.832, 6.665, 23.678], [9.315, 7.849, 14.967], [2.827, 1.41, 23.663], [1.081, 4.179, 21.92], [6.335, 6.662, 23.672], [2.931, 9.523, 18.446], [10.267, 0.008, 16.237], [4.577, 4.175, 21.909], [8.08, 2.706, 23.302], [9.829, 3.855, 23.734], [4.59, 1.69, 19.599], [2.9, 0.274, 20.089], [1.078, 6.707, 21.724], [4.716, 0.25, 18.224], [4.838, 3.299, 14.207], [1.198, 3.071, 17.796], [6.195, 9.456, 18.673], [9.185, 1.459, 15.853], [1.255, 3.782, 14.692], [9.656, 8.206, 19.637], [8.924, 9.529, 12.875], [6.12, 3.866, 16.186], [4.455, 5.188, 12.904], [2.788, 2.841, 19.961], [6.289, 2.812, 19.677], [0.802, 7.091, 16.131], [4.367, 3.042, 18.051], [6.404, 8.104, 19.9], [0.692, 8.225, 13.251], [1.268, 5.73, 18.094], [0.315, 2.182, 14.91], [0.46, 4.933, 15.792], [6.019, 6.067, 11.48], [4.081, 8.544, 15.4], [1.828, 1.18, 16.203]]}, "structure_after_r2SCAN": {"cell_angstrom": [10.5, 10.5, 29.0], "elements": "Si O O Si O O Si O O O O O O O O O O O Si Si O Si O O O O Si Si O O Si O O Si Si O Si O Si Si O O O O Si Si O O O O O O O Si Si O O O Si Si Si O O Si O O O Si O O O Si O O O O Hf O O O O Hf O O O O Hf O O O O O O Hf O Hf O O Hf O O O O Hf Hf Hf Hf Hf O Hf Hf Hf Hf O Hf Hf Hf O Hf O O O O Hf O Hf O O O O O O O O O O Hf O O Hf O Hf O O O Sm O Ti Ti Ti O O O O O O Sm O O O O O O Sm Ti Sm", "tags": "0010011010001101100100001001101110110010011110000110110111001001011101011112112111121122221212222122122211212111212211221112211122121222112221121111111111111111111111", "positions_angstrom": [[9.808, 4.388, 6.061], [6.827, 3.411, 7.855], [9.291, 7.036, 12.253], [0.954, 9.727, 6.509], [6.502, 7.398, 5.513], [4.866, 6.784, 9.964], [2.896, 4.446, 9.184], [2.878, 5.903, 8.417], [8.476, 7.427, 9.88], [0.759, 0.532, 5.523], [5.803, 4.938, 6.065], [9.678, 7.114, 7.517], [8.01, 5.986, 14.66], [4.281, 9.084, 13.405], [9.866, 4.404, 7.676], [3.32, 8.581, 9.146], [8.263, 1.576, 11.897], [4.779, 7.23, 7.35], [6.358, 0.833, 6.497], [7.996, 0.316, 12.864], [8.28, 4.0, 5.667], [10.03, 7.358, 5.954], [0.396, 3.266, 5.569], [7.738, 0.859, 7.396], [6.318, 4.529, 10.239], [0.888, 8.255, 5.828], [6.811, 3.658, 6.259], [9.776, 6.854, 10.691], [4.685, 10.147, 11.032], [4.859, 0.7, 7.213], [10.305, 4.08, 9.184], [2.74, 7.066, 11.804], [6.81, 4.17, 13.186], [3.263, 0.778, 7.647], [5.907, 3.425, 9.184], [2.989, 4.608, 10.786], [3.914, 7.117, 8.693], [10.159, 9.804, 7.531], [4.963, 10.345, 12.632], [6.037, 6.415, 6.708], [4.265, 3.652, 8.674], [1.584, 5.002, 12.985], [2.737, 3.299, 14.979], [1.411, 3.741, 9.048], [2.882, 5.479, 12.128], [0.844, 1.93, 6.374], [7.196, 6.24, 7.867], [6.655, 10.052, 5.516], [10.175, 5.834, 5.387], [2.193, 9.69, 11.21], [10.139, 5.392, 10.171], [2.39, 1.992, 6.937], [0.556, 7.812, 10.541], [3.394, 9.878, 10.118], [7.415, 8.677, 5.91], [6.576, 10.127, 12.648], [9.26, 3.057, 9.905], [3.175, 0.74, 9.257], [9.21, 0.554, 8.043], [8.287, 7.394, 8.285], [8.194, 1.879, 10.305], [6.299, 2.237, 5.652], [8.869, 8.301, 5.266], [1.67, 8.242, 11.639], [10.222, 1.77, 7.573], [8.736, 3.408, 15.004], [6.613, 2.075, 9.9], [7.569, 4.446, 14.594], [7.6, 8.695, 7.552], [8.88, 0.547, 9.615], [2.43, 9.941, 7.177], [9.771, 8.332, 13.168], [8.48, 4.17, 17.771], [3.151, 8.433, 19.339], [5.004, 8.702, 17.633], [6.711, 9.523, 23.25], [6.449, 4.695, 17.746], [4.74, 5.925, 17.633], [3.213, 9.526, 23.252], [10.177, 6.035, 19.547], [3.317, 7.102, 15.219], [8.55, 2.423, 19.102], [7.177, 6.655, 17.439], [4.958, 7.12, 21.248], [9.624, 6.886, 17.208], [1.336, 8.879, 17.541], [4.956, 3.123, 22.824], [10.209, 7.084, 23.209], [1.459, 9.845, 21.439], [3.209, 4.271, 23.261], [3.298, 9.789, 15.87], [6.707, 1.83, 23.195], [4.496, 1.241, 13.336], [3.21, 0.46, 21.718], [1.452, 1.875, 21.239], [6.711, 0.461, 21.722], [4.955, 1.87, 21.238], [8.062, 0.801, 14.41], [10.211, 0.464, 21.725], [10.211, 9.528, 23.256], [8.177, 9.285, 17.394], [4.96, 9.843, 21.433], [8.46, 1.874, 21.242], [4.961, 8.377, 22.828], [1.466, 2.188, 19.14], [8.426, 7.314, 19.032], [1.457, 3.122, 22.829], [3.176, 4.692, 18.093], [6.704, 4.271, 23.252], [1.294, 7.526, 19.193], [7.944, 7.545, 15.853], [10.355, 4.919, 17.776], [8.462, 8.377, 22.829], [6.663, 5.912, 19.626], [6.708, 5.711, 21.728], [3.208, 5.712, 21.734], [4.967, 7.249, 19.128], [8.931, 1.482, 17.29], [1.46, 8.379, 22.834], [10.208, 1.832, 23.199], [3.255, 5.937, 19.679], [10.281, 3.385, 19.361], [10.226, 0.813, 19.468], [10.21, 5.714, 21.735], [8.463, 7.123, 21.247], [10.149, 10.165, 17.775], [6.262, 8.309, 15.192], [6.85, 0.684, 19.48], [8.46, 4.597, 21.442], [8.464, 9.846, 21.436], [1.707, 0.912, 17.541], [3.21, 7.084, 23.205], [9.586, 8.146, 14.738], [3.205, 1.829, 23.19], [1.459, 4.598, 21.447], [6.713, 7.081, 23.199], [3.272, 9.908, 17.972], [10.473, 0.15, 15.736], [4.955, 4.594, 21.436], [8.458, 3.125, 22.829], [10.207, 4.274, 23.261], [4.934, 2.086, 19.112], [3.21, 0.702, 19.592], [1.456, 7.125, 21.251], [5.041, 0.621, 17.721], [4.873, 3.35, 14.068], [1.478, 3.611, 17.585], [6.523, 9.848, 18.2], [9.295, 1.674, 15.397], [1.142, 3.988, 14.454], [10.016, 8.64, 19.26], [9.126, 9.677, 12.586], [6.365, 4.188, 15.7], [4.297, 5.215, 12.864], [3.182, 3.239, 19.52], [6.655, 3.209, 19.213], [1.151, 7.372, 15.735], [4.727, 3.414, 17.566], [6.707, 8.528, 19.458], [0.914, 8.404, 13.09], [1.673, 6.203, 17.705], [0.364, 2.303, 14.389], [0.463, 5.14, 15.64], [6.088, 6.063, 11.604], [4.424, 8.465, 15.146], [2.046, 1.035, 15.276]]}, "notes_on_the_results": {"known_limit": "Where our DFT code holds a lanthanide's 4f shell in the core, it uses pslibrary's PAW files with an added f projector. That projector was set by agreement with VASP, so a repeat in VASP isn't wholly independent. "}, "run_times": ["melt and quench of 2 cells with the learned potential PET-MAD, 64 runs (166 atoms): 2,433 to 7,972 s each on 4 vCPUs (AMD EPYC, Intel Xeon).", "r²SCAN relaxation in our DFT code, 128 runs (166 atoms): 126 to 1,040 s each on 16 vCPUs (AMD EPYC, Intel Xeon).", "HSE06 single point in our DFT code, 4 runs (166 atoms): 474 to 921 s each on 16 vCPUs (AMD EPYC)."]}